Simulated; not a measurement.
{"formula": "La2GeI2", "space_group": "R-3m", "property": "point defect", "of": {"defect": "O on I's site"}, "method": {"name": "HSE06 supercell at one k-point, with the atoms held where r²SCAN+rVV10 left them after a search in PBEsol, and corrected for its size", "program": "VASP 6.6.1, with our DFT code for the band gap and the permittivities, and pydefect 0.10.1 for the correction"}, "notes": ["Charges from +1 to −1 were calculated, in a supercell of 50 atoms whose images lie 11.8 Å apart. There, at one mean-value k-point, away from Γ, VASP relaxed ten defect structures with PBEsol, and then, with r²SCAN+rVV10, the best at each charge that the defect held. A relaxation stops, often at its first step in the second functional, once it is predicted to gain under 4 meV more in the first or 8 meV in the second, and that gain is counted. One that runs out of steps may have up to 50 meV left. The size correction (after Kumagai and Oba) uses a static permittivity of 7 to 35 by axis.", "Only the nearest neighbours are listed, so longer bonds may be left out.", "A shallow level's depth isn't the hybrid's own, since the model takes its mass and permittivity from the study in r²SCAN."], "caution": "Some of these results are doubtful; see the notes after them.", "structure": {"cell": {"a": 4.47, "c": 32.493}, "sites": [["La", "6c", 0, 0, 0.3851], ["Ge", "3a", 0, 0, 0], ["I", "6c", 0, 0, 0.2183]], "relaxed_in": "r²SCAN+rVV10", "starting_structure": "a measured one from the Crystallography Open Database"}, "values": {"host_band_gap_eV": 0.7, "stable_charges": [0, -1], "transition_levels": [{"charges": "0/-1", "above_valence_band_eV": 0.05, "below_conduction_band_eV": 0.65, "kind": "shallow acceptor"}]}, "ground_state": {"method": "r²SCAN+rVV10", "program": "our DFT code", "energy_above_hull_meV_per_atom": 0, "magnetic_order": "none"}, "notes_on_the_results": {"notes": ["VASP then ran HSE06 on three of the defect's structures and on the perfect cell, with the atoms held. Those are the states that were stable in r²SCAN or might become so, and the hybrid hasn't tested any other charge. The valence-band top is the perfect cell's highest level, moved by r²SCAN's step from its k-point to the true top, and the gap of 0.7 eV is HSE06's by our DFT code. These values leave out spin–orbit coupling, which narrows the ground state's gap by 0.08 eV.", "As the Fermi level rises through the gap, the defect's charge goes from 0 to −1. (0/−1) is shallow: no deeper state of its hole was found, and a hydrogen-like model with a calculated band mass of 1.5 free-electron masses binds it by roughly 0.05 eV. No positive state was found to be stable in the gap (though +1 misses by only 0.01 eV).", "Counting from the valence-band top, the study from r²SCAN+rVV10's energies, in the same gap, has (0/−1) shallow, about 0.05 eV from the valence-band top by a hydrogen-like model.", "At a charge of −1, it has 3 La at 2.31 to 2.33 Å, where I had 3 La at 3.30 Å, and lies 1.4 Å off the site.", "In HSE06 some of the charge is in a band at a charge of 0, so that state is left out.", "At a charge of −1 at least one starting structure didn't settle, or rearranged the whole cell, and is left out. Much of the conduction-band bottom lies on La, whose 4f levels r²SCAN+rVV10 misplaces, so the defect's levels are less sure than usual.", "These further numbers aren't settled. A state at a charge of 0 isn't counted, since some of the charge is in a band. If it is counted, then by HSE06's own states, at +1, 0 and −1, (0/−1) lies 0.22 eV above the valence-band top. The energy of so spread a hole depends on the cell. At its one k-point, the perfect crystal's highest filled level lies 0.04 eV below the valence-band top, and the hole gains up to 0.07 eV by exchange with itself.", "The remaining notes are on the crystal's structure and ground state.", "At its size, the gap in r²SCAN+rVV10 is typically 20 to 40% too narrow, by our tests, and can be under half the real one."], "on_the_method": {"known_error": "Only two deep acceptors' levels were checked, which were 0.06 and 0.13 eV deeper than measured."}}, "run_times": {"this_property": ["Our DFT code, r²SCAN single point, 2 runs (5 atoms): 6 s (50 k-points) and 8 s (338 k-points) on 4 vCPUs (AMD EPYC).", "Our DFT code, r²SCAN single point with band energies, 2 runs (5 atoms, 121 k-points): 9 s (bands at 95 k-points) and 9 s (bands at 34 k-points) on 4 vCPUs (AMD EPYC).", "Our DFT code, HSE06 single point with band energies (5 atoms, 100 k-points, bands at 3 k-points): 80 s on 16 vCPUs (Intel Xeon).", "Our DFT code, r²SCAN single point with band energies (5 atoms, 98 k-points, bands at 4 k-points): 9 s on 4 vCPUs (Intel Xeon).", "Our DFT code, r²SCAN DFPT Γ-point phonons, permittivity and Born charges with their ground state (5 atoms, 338 k-points, further k-points of its own for the field's response): 88 s on 16 vCPUs (Intel Xeon).", "pydefect, finite-size charge corrections, 10 runs: 2 to 4 s each on 4 vCPUs, summing to 24 s.", "Its runs, timed or not, include those on the perfect crystal, and the semilocal search for the defect's structures."]}}